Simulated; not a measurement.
{"fragment": "Al(CH3)3", "formula": "AlC3H9", "covered_by": "F*, 10 in the cell, or 9.9 a nm²", "face": "Rh(111)", "about": "Part of a network of reactions for the thermal atomic layer deposition of Rh on itself. The slab was cut from the crystal at rev-vdW-DF2's lattice (a = 3.811 Å), and is 6.6 Å thick, with its lowest 50% of atoms held. In rev-vdW-DF2's tests of this slab with Cl, CO and an adatom, a finer k-mesh than the energies' moved an energy of adsorption by up to 0.01 eV (0.6%), a wider cell (where the site was the same) by 0.04 eV (2.1%), and more held layers by 0.06 eV (3.0%), where the percentages are of those energies' mean size. The clean slab has no moment in rev-vdW-DF2, but r²SCAN+rVV10 has a magnetic state that is 3 meV an atom lower, which isn't used.", "method": "Plane-wave PAW DFT in our DFT code. rev-vdW-DF2 made the structures and vibrations, from starts that learned potentials proposed, and r²SCAN+rVV10, optB88-vdW and RPBE are single points on those structures. optB88-vdW is close kin to rev-vdW-DF2, so their agreement shows little. RPBE has no dispersion, so it binds large fragments too weakly, to the slab and to each other. A star marks what is adsorbed. Energies are electronic, with no zero-point energy unless they say so. PET-MAD ran with D3 dispersion. The slab is Rh64, with its lowest 32 atoms held, in a cell of 1.01 nm² by 25 Å, with a dipole correction. Its k-mesh is 2×2 shifted for structures and 3×3 shifted for energies, which are extrapolated from a Gaussian smearing of 0.2 eV. Each energy had a search for lower electronic states. rev-vdW-DF2's also tested for a magnet, and the other methods have spin only where it found one. In a bond or a structure the slab's atoms are marked (s) and the layer's (l), and z is from the slab's highest atom under the layer alone. Atoms count as bonded within 1.22 times the sum of their covalent radii plus 0.1 Å, and hollows of different stacking aren't told apart. The layer's copies are spectators, and whatever the equation names is added to them. Every structure has that same count, which stay whole on the slab but are arranged anew, and its energy is taken against the layer alone, as its own search arranged it, which needn't be the lowest way. What is added can squeeze the spectators into the rest of a small cell, which can cost more than on a wide face at this coverage. Only a metal atom that is added, bare or in a complex, may bond to spectators, and not if one of its ligands is their like. Any other bond to one counts as another species, and so as another step. Whether such a layer would form, or last at a process's temperature, isn't tested here.", "the_layer_alone_in_rev-vdW-DF2": {"copies_by_their_bonds": {"F to 2 Rh": 4, "F to 1 Rh": 3, "F to 3 Rh": 3}}, "known_errors": ["Against 9 binding energies of H, O and small molecules on Ru, Rh and Ir, derived from measurements, the mean absolute error was 0.33 eV (29% of the mean size) in rev-vdW-DF2, 0.49 (43%) in r²SCAN+rVV10, 0.33 (29%) in optB88-vdW and 0.29 (25%) in RPBE. In rev-vdW-DF2, all of them were too strong. RPBE's error is mostly that of NH₃ and two alkanes, which it binds too weakly or not at all. In rev-vdW-DF2, 7 differences between them of over 0.2 eV (0.61 on average) were 25% off, and 100% had the right sign. So rev-vdW-DF2 missed our pass mark (0.2 eV and 25%, with differences under 50% off and 85% right in sign). Trends between faces are barely tested. No measured case had a halogen, a precursor or a large ligand, or was on Mo or a compound.", "In all 26 whole reactions that were checked against tabulated enthalpies (of metal halides, carbonyls and RuO₄), all four methods put the way from the gaseous precursor to the film too far uphill, by a mean 1.6 to 1.9 eV a molecule (47% to 57% of the mean size). Their spread doesn't show this error, and how it's shared among the steps is unknown.", "That check is of clean faces. Among spectators only two values were checked, water's binding among O on Ru and CO's barrier to burning among O on Rh (with 0.44 of a layer, against the measured 0.5), and the mean absolute error was 0.18 eV (20% of the mean size) in rev-vdW-DF2, 0.33 (37%) in r²SCAN+rVV10, 0.18 (21%) in optB88-vdW and 0.27 (30%) in RPBE. These are too few for a pass.", "A lower arrangement may exist. A fragment that is no step's reactant has seldom had such a start.", "Of 161 random states and tops on covered faces, a search twice as long from another seed found one lower by over 0.1 eV for 29 (18%), by 1.12 eV at most, and only a higher one for 25. It found one for 1 of the 2 that had none.", "In 14 random cases with no spin in the narrower cells, VASP's r²SCAN+rVV10 gave the saddles' heights over their two ends within 0.008 eV of this program's on average (1.0% of their mean size), and 0.04 eV at worst."], "search": "The learned potential PET-MAD relaxed 56 starts, and then 32 changes to the lowest. The starts brought the free molecule down onto the layer or into a hole in it, or took its poses from the clean face, so a lower form may lie behind a barrier. Some were set aside, as it broke up (29 starts); a spectator rose out of contact with the slab (1 start). Another learned potential relaxed the lowest again. DFT relaxed 2 of the proposed structures.", "outcome": "No minimum was found in which it and the layer both stay whole, with no bond between them that would count as another species. In rev-vdW-DF2 the lowest of the starts that broke gave Al(CH3)* + C2H6*.", "run_times": ["a search for a fragment's layers with the learned potential PET-MAD (88 atoms): 1,709 s on 16 vCPUs (AMD EPYC).", "anneals by molecular dynamics, and relaxations with a learned potential, and not DFT (74 atoms): 104 s on one shared H100.", "relaxations with a learned potential, and not DFT, 2 runs (74 to 87 atoms): 1 to 2 s each on one shared H100.", "rev-vdW-DF2 relaxation of a slab in our DFT code, 6 runs (74 to 87 atoms): 43 to 1,780 s each on 16 vCPUs (AMD EPYC, Intel Xeon).", "rev-vdW-DF2 single point on a slab in our DFT code, with a search for lower electronic states, 5 runs (74 to 87 atoms): 21 to 682 s each on 16 vCPUs (AMD EPYC, Intel Xeon).", "a search for a fragment's poses with the learned potential PET-MAD (77 atoms): 932 s on 16 vCPUs (AMD EPYC).", "a search for a fragment's poses among spectators with the learned potential PET-MAD (87 atoms): 895 s on 16 vCPUs (AMD EPYC).", "r²SCAN+rVV10 single point on a slab in our DFT code, with a search for lower electronic states, 2 runs (74 to 87 atoms): 273 to 402 s each on 16 vCPUs (AMD EPYC, Intel Xeon).", "optB88-vdW single point on a slab in our DFT code, with a search for lower electronic states, 2 runs (74 to 87 atoms): 104 to 753 s each on 16 vCPUs (Intel Xeon).", "RPBE single point on a slab in our DFT code, with a search for lower electronic states, 2 runs (74 to 87 atoms): 83 to 1,039 s each on 16 vCPUs (Intel Xeon).", "rev-vdW-DF2 relaxation with a molecule's height held in our DFT code, with the learned potential PET-MAD choosing the steps (87 atoms): 155 s on 16 vCPUs (AMD EPYC)."]}